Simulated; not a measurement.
{"formula": "BaFe3Ge2", "space_group": "P6_3/mmc", "property": "Bader charges", "method": {"name": "r²SCAN, with Bader's analysis of the density", "program": "our DFT code", "known_error": "In our tests on over 100 crystals, our DFT code's and VASP's mean charges of an element differed by 0.01 e in the median, and by about 0.3 e at most, in perchlorates, where our DFT code's match a calculation with all the electrons."}, "notes": ["Sites are numbered by element in the order of the structure's list, and are given only where an element's atoms differ by 0.05 e or more.", "A Bader charge is not an oxidation state: in a salt it's usually smaller, and in an alloy it also counts how the atoms share the space.", "Our own script averages the atoms' charges, and gives any maximum of the density on a bond between two like atoms of a non-metal or metalloid to those atoms.", "Electrons between the atoms, as in an electride, count as an atom's unless the density has a maximum there.", "The remaining notes are on the crystal's structure and ground state.", "r²SCAN puts the magnetic metals Cr, Fe and Co too low in energy beside many of their compounds, so one that has been made can seem unstable, most of all where that element is among its competing phases.", "r²SCAN can give a metal moments that are too large, or that the real one lacks, and can choose the wrong order."], "values": {"mean_charges_e": {"Ba": 1.14, "Fe": 0.12, "Ge": -0.75}, "charges_of_unlike_sites_e": {"Fe1": 0.28, "Fe2": 0.04}, "mean_basin_volumes_Å3": {"Ba": 28.3, "Fe": 13.5, "Ge": 22.6}}, "structure": {"cell": {"a": 4.084, "c": 15.795}, "sites": [["Ba", "2b", 0, 0, 0.25], ["Fe", "2a", 0, 0, 0], ["Fe", "4f", "1/3", "2/3", 0.0576], ["Ge", "4f", "1/3", "2/3", 0.5993]], "relaxed_in": "r²SCAN", "starting_structure": "a calculated one from the Alexandria database"}, "ground_state": {"method": "r²SCAN", "program": "our DFT code", "energy_above_hull_meV_per_atom": 105, "magnetic_order": "antiferromagnetic"}, "run_times": {"this_property": ["Our DFT code, r²SCAN single point with Bader charges (12 atoms, 576 k-points, spin-polarised): 55 s on 16 vCPUs (AMD EPYC)."]}}